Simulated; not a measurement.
{"formula": "KBaRhO3", "space_group": "C2/m", "property": "Bader charges", "method": {"name": "r²SCAN, with Bader's analysis of the density", "program": "our DFT code", "known_error": "In our tests on over 100 crystals, our DFT code's and VASP's mean charges of an element differed by 0.01 e in the median, and by about 0.3 e at most, in perchlorates, where our DFT code's match a calculation with all the electrons."}, "notes": ["A Bader charge is not an oxidation state: in a salt it's usually smaller, and in an alloy it also counts how the atoms share the space.", "Our own script averages the atoms' charges, and gives any maximum of the density on a bond between two like atoms of a non-metal or metalloid to those atoms.", "The remaining notes are on the crystal's structure and ground state.", "r²SCAN can choose the wrong magnetic order, or give one to a crystal that really has none."], "caution": "The crystal's structure or ground state is in some doubt; see the notes after the results.", "values": {"mean_charges_e": {"K": 0.83, "Ba": 1.54, "Rh": 1.09, "O": -1.15}, "mean_basin_volumes_Å3": {"K": 19.2, "Ba": 24.0, "Rh": 17.4, "O": 14.8}}, "structure": {"cell": {"a": 13.8, "b": 4.073, "c": 7.832, "beta": 107.51}, "sites": [["K", "4i", 0.1413, 0, 0.0684], ["Ba", "4i", 0.1477, 0, 0.584], ["Rh", "4i", 0.4971, 0, 0.7485], ["O", "4i", 0.0036, 0, 0.2773], ["O", "4i", 0.3527, 0, 0.6631], ["O", "4i", 0.3599, 0, 0.1845]], "relaxed_in": "r²SCAN", "starting_structure": "a calculated one from the Alexandria database"}, "ground_state": {"method": "r²SCAN", "program": "our DFT code", "energy_above_hull_meV_per_atom": 27, "magnetic_order": "antiferromagnetic"}, "notes_on_the_results": {"notes": ["The remaining notes are on the crystal's structure and ground state.", "Against the structure on which the magnetic orders were first compared, the lowest one's relaxation strains the crystal by up to 1.8% and shifts atoms by up to 0.11 Å.", "Without a U, the gap in r²SCAN of a compound with moments on an open d shell can be several times too narrow.", "The ground state leaves out spin–orbit coupling, which is strong on Rh, and can change or remove the moments, and with them the order and any gap."]}, "run_times": {"this_property": ["Our DFT code, r²SCAN single point with Bader charges (24 atoms, 112 k-points, spin-polarised): 57 s on 16 vCPUs (Intel Xeon)."]}}